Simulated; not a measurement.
{"material": "amorphous SiO₂/largely crystalline HfO₂ with an oxide layer of 75% Sc and 25% V", "family": "dipole layers between amorphous silica and largely crystalline hafnia", "design": {"dopant": "V", "codopant": "Sc", "share": 75}, "added_cations_1e14_per_cm2": {"Sc": 5.44, "V": 1.81}, "method": "Learned potentials made this structure. NEP89 quenched the two films, and PET-MAD relaxed them, and then, with every mass set to 25 u, melted the middle of the stack at 5000 K, held it at 3200 K for 4.5 ps, cooled it to 1400 K in 9 ps and then to 100 K, and relaxed it. r²SCAN at 500 eV (PAW, Γ point, dipole correction) then relaxed it for up to 12 steps, towards 0.12 eV/Å. Atoms tagged 0 stayed where the potentials put them, and those tagged 2 moved as one body. The undoped stacks' and crystalline oxides' values were calculated beforehand in the DFT code, with the same PAW files. A threshold shift is the vacuum step of a blank, which is the same stack with a layer of HfO₂, less this stack's.", "check_against_measurements": "This method missed its check: for six elements, differences between mean shifts were 0.32 V off, where 0.25 was allowed and predicting no change gives 0.44. That supports a large change's direction, and not its size. The other quantities are unchecked. Measured with Sc alone, in other stacks: −0.05 V for a whole film of its oxide, with fixed charge taken out (Adachi et al., ECS Transactions 11(4), 157, 2007). No measured shift was compared for V.", "limits": "There is no silicon channel, gate metal or fixed charge, and the layer was put at the interface by hand. The potentials have no explicit long-range electrostatics. PET-MAD's energies favour large dipoles more than r²SCAN's do, so it probably exaggerates differences between layers. The slab's free faces can set its gap. The melt's height is fixed by an assumed volume for each oxide, which the added thickness mostly repeats.", "note": "This is one small glass. Its step scatters from glass to glass by 0.6 to 1.2 V, depending on the layer, so only the mean of many is a prediction. A state's shares are as the DFT code divides it among the atoms, and another division would give other shares.", "zero_of_the_shifts": "The blank only adds HfO₂ to HfO₂, which should shift nothing, yet its vacuum step lies 0.26 ± 0.05 V from that of the stack with no layer, for an unknown cause. So the zero of these shifts is unsure by about that much, and those from the blank were mostly more negative than the measured ones. This layer's mean shift is negative from the blank and positive from the stack with no layer, so the calculation doesn't show which way it moves a threshold.", "threshold_shift_of_all_cells_V": {"mean": -0.195, "standard_error": 0.083, "cells": 126, "mean_from_the_stack_with_no_layer": 0.074}, "r2SCAN": {"vacuum_step_hafnia_less_silica_eV": -1.361, "slab_gap_eV": 2.684, "highest_filled_state_shares": {"O": 0.95, "Si": 0.01, "Hf": 0.01, "V": 0.02, "Sc": 0.01}, "lowest_empty_state_shares": {"O": 0.27, "Si": 0.01, "Hf": 0.05, "V": 0.66, "Sc": 0.01}, "threshold_shift_V": -0.139, "largest_force_left_eV_per_angstrom": 1.049, "dopants": {"Sc": {"effective_coordination_number": 4.73, "oxygen_bond_angstrom": 2.048, "share_of_its_oxygens_on_Si": 0.65, "share_of_its_oxygens_on_Hf": 0.42}, "V": {"effective_coordination_number": 3.97, "oxygen_bond_angstrom": 1.755, "share_of_its_oxygens_on_Si": 0.22, "share_of_its_oxygens_on_Hf": 0.56}}, "Si_O_Si_bridges": 39, "oxygens_on_one_Si": 19, "O_O_bonds": 0}, "structure_from_the_learned_potentials": {"cell_angstrom": [10.5, 10.5, 29.0], "elements": "O Si O O O O Si O O O Si O O O Si O O Si O Si O Si O O O Si O Si Si O Si Si O O O O Si O O O O O Si O O O O O Si Si Si Si O O O O O O O O Si O O Si Si Si O O Si O Si O O Hf O Hf Hf Hf Hf O Hf O Hf Hf O O Hf O Hf O Hf O Hf O O Hf O O O Hf O Hf O O O O O O O O O O Hf O O O O O O O O O O O Hf Hf Hf O Hf O O Hf O O O O Hf O Hf O Hf O O O O O O O O O V Sc Sc O O O O Sc O O Sc V O Sc O Sc", "tags": "0101000010011010010001010111010000100011110111101101010110111110100100111122112212211212121122221111122122211221212221111222122111121211122221211111111111111111111111", "positions_angstrom": [[2.121, 7.28, 5.207], [6.5, 9.177, 9.805], [10.264, 1.556, 7.942], [7.706, 8.534, 17.622], [2.691, 8.242, 7.696], [8.355, 8.876, 6.761], [4.831, 10.38, 6.091], [0.05, 10.174, 5.981], [8.353, 2.084, 11.324], [6.27, 8.581, 8.329], [0.687, 0.964, 6.718], [0.867, 0.494, 14.378], [1.593, 2.634, 9.75], [10.127, 7.461, 5.578], [1.489, 10.028, 13.182], [0.096, 8.623, 7.994], [5.405, 4.219, 6.357], [5.178, 5.011, 10.082], [1.073, 3.748, 7.547], [0.381, 2.865, 8.701], [3.674, 9.359, 5.512], [3.105, 7.434, 13.81], [3.021, 3.514, 5.684], [7.901, 8.615, 10.469], [0.8, 4.905, 5.223], [5.68, 7.315, 11.815], [3.49, 0.78, 15.407], [0.55, 0.746, 18.862], [0.868, 6.426, 5.791], [6.066, 5.958, 11.068], [1.425, 3.586, 5.971], [3.498, 0.993, 8.313], [4.831, 1.484, 5.616], [4.603, 10.494, 7.683], [8.19, 10.091, 12.664], [6.742, 6.724, 6.6], [9.913, 8.779, 6.532], [4.023, 2.496, 7.915], [3.518, 0.806, 9.961], [1.385, 4.817, 11.354], [0.742, 5.782, 16.696], [1.729, 8.551, 13.886], [6.857, 8.356, 6.843], [3.642, 5.438, 10.449], [2.94, 10.412, 12.518], [9.718, 3.608, 9.606], [5.324, 8.513, 10.787], [1.055, 6.288, 7.409], [2.276, 6.129, 10.889], [6.653, 0.655, 16.162], [1.317, 7.613, 8.299], [8.306, 8.612, 12.055], [0.813, 2.128, 5.568], [0.401, 10.229, 12.039], [2.126, 0.716, 7.461], [5.597, 3.495, 10.283], [2.803, 2.485, 11.999], [6.137, 9.443, 5.847], [8.874, 4.594, 12.121], [1.529, 7.066, 9.802], [3.559, 1.07, 11.568], [0.168, 2.69, 11.906], [6.974, 7.784, 12.736], [5.452, 5.758, 6.97], [9.31, 3.378, 11.181], [3.242, 7.932, 6.179], [4.287, 6.706, 6.363], [6.446, 0.265, 9.808], [4.372, 2.923, 6.372], [5.309, 5.519, 8.577], [1.57, 3.201, 11.266], [8.176, 8.556, 14.997], [4.346, 10.119, 20.133], [2.518, 4.764, 15.988], [2.535, 3.42, 21.772], [4.286, 4.835, 22.258], [6.074, 3.952, 19.639], [9.25, 3.412, 19.626], [4.285, 10.082, 22.271], [6.04, 5.947, 21.978], [9.101, 5.827, 16.403], [9.534, 3.417, 21.776], [0.785, 4.832, 22.258], [2.824, 9.102, 19.292], [9.497, 4.576, 18.023], [2.535, 0.695, 21.975], [7.728, 7.853, 19.479], [4.284, 8.708, 23.743], [5.946, 4.554, 15.797], [7.782, 3.459, 23.731], [4.325, 6.3, 18.388], [6.902, 6.399, 15.772], [9.536, 2.166, 23.36], [2.535, 8.669, 21.788], [4.282, 3.463, 23.729], [0.786, 10.08, 22.271], [8.883, 2.582, 13.952], [2.671, 4.641, 18.104], [6.204, 6.634, 19.151], [0.686, 5.965, 18.687], [4.628, 7.122, 13.046], [7.787, 4.832, 22.261], [0.785, 6.267, 23.789], [9.513, 7.019, 19.046], [4.286, 1.024, 23.788], [6.033, 3.422, 21.774], [6.033, 8.67, 21.788], [2.346, 7.102, 19.117], [6.696, 4.219, 13.734], [0.786, 1.022, 23.79], [0.788, 3.461, 23.728], [0.125, 0.316, 17.357], [2.536, 7.414, 23.367], [1.79, 1.854, 18.642], [7.791, 6.266, 23.791], [9.535, 0.689, 21.98], [6.038, 0.695, 21.977], [4.604, 2.351, 19.612], [7.831, 4.768, 20.213], [8.083, 4.202, 15.813], [4.29, 5.831, 16.451], [9.537, 5.945, 21.973], [9.534, 8.666, 21.786], [4.286, 6.268, 23.787], [6.024, 0.72, 19.539], [7.784, 10.08, 22.273], [6.036, 2.17, 23.358], [3.986, 8.199, 15.021], [2.794, 3.291, 19.614], [7.469, 9.842, 20.043], [9.886, 1.589, 19.531], [2.536, 2.171, 23.357], [4.341, 8.277, 18.057], [2.534, 5.947, 21.973], [0.761, 4.429, 20.057], [1.041, 10.055, 19.885], [1.637, 1.069, 16.193], [7.786, 1.021, 23.793], [9.537, 7.413, 23.367], [0.786, 8.708, 23.743], [6.037, 7.416, 23.369], [4.245, 4.884, 20.105], [7.781, 8.707, 23.745], [2.3, 6.132, 14.454], [1.63, 2.993, 15.905], [5.948, 9.925, 15.313], [10.087, 8.085, 16.541], [9.61, 7.748, 12.391], [7.321, 2.326, 19.463], [8.24, 0.427, 16.289], [8.37, 4.143, 13.938], [4.202, 9.587, 16.47], [4.604, 1.974, 14.326], [2.291, 7.041, 12.213], [4.157, 3.777, 14.977], [5.013, 1.348, 12.265], [5.834, 4.258, 17.742], [6.188, 7.941, 14.712], [6.194, 2.075, 15.511], [5.82, 0.43, 17.584], [6.432, 1.84, 10.882], [8.797, 9.142, 16.415], [9.635, 5.594, 14.461], [0.4, 6.799, 13.403], [2.587, 10.086, 17.552], [9.558, 0.942, 12.818]]}, "structure_after_r2SCAN": {"cell_angstrom": [10.5, 10.5, 29.0], "elements": "O Si O O O O Si O O O Si O O O Si O O Si O Si O Si O O O Si O Si Si O Si Si O O O O Si O O O O O Si O O O O O Si Si Si Si O O O O O O O O Si O O Si Si Si O O Si O Si O O Hf O Hf Hf Hf Hf O Hf O Hf Hf O O Hf O Hf O Hf O Hf O O Hf O O O Hf O Hf O O O O O O O O O O Hf O O O O O O O O O O O Hf Hf Hf O Hf O O Hf O O O O Hf O Hf O Hf O O O O O O O O O V Sc Sc O O O O Sc O O Sc V O Sc O Sc", "tags": "0101000010011010010001010111010000100011110111101101010110111110100100111122112212211212121122221111122122211221212221111222122111121211122221211111111111111111111111", "positions_angstrom": [[2.121, 7.28, 5.207], [6.509, 9.081, 9.826], [10.264, 1.556, 7.942], [7.974, 8.488, 17.449], [2.691, 8.242, 7.696], [8.355, 8.876, 6.761], [4.831, 10.38, 6.091], [0.05, 10.174, 5.981], [8.342, 2.06, 11.218], [6.27, 8.581, 8.329], [0.687, 0.964, 6.718], [0.678, 0.4, 14.22], [1.578, 2.662, 9.767], [10.127, 7.461, 5.578], [1.398, 9.978, 13.034], [0.096, 8.623, 7.994], [5.405, 4.219, 6.357], [5.106, 4.907, 10.035], [1.073, 3.748, 7.547], [0.381, 2.865, 8.701], [3.674, 9.359, 5.512], [3.056, 7.373, 13.656], [3.021, 3.514, 5.684], [7.923, 8.517, 10.448], [0.8, 4.905, 5.223], [5.698, 7.151, 11.775], [3.282, 0.715, 15.379], [0.269, 0.382, 18.589], [0.868, 6.426, 5.791], [6.016, 5.768, 11.073], [1.425, 3.586, 5.971], [3.498, 0.993, 8.313], [4.831, 1.484, 5.616], [4.603, 10.494, 7.683], [8.116, 10.087, 12.55], [6.742, 6.724, 6.6], [9.913, 8.779, 6.532], [4.023, 2.496, 7.915], [3.483, 0.809, 9.952], [1.362, 4.859, 11.386], [0.655, 5.623, 16.484], [1.678, 8.554, 13.798], [6.857, 8.356, 6.843], [3.574, 5.341, 10.377], [2.872, 10.455, 12.501], [9.718, 3.626, 9.587], [5.335, 8.336, 10.741], [1.055, 6.288, 7.409], [2.27, 6.132, 10.869], [6.507, 0.606, 16.023], [1.317, 7.613, 8.299], [8.3, 8.569, 12.044], [0.813, 2.128, 5.568], [0.37, 10.237, 11.842], [2.126, 0.716, 7.461], [5.48, 3.374, 10.185], [2.765, 2.512, 11.995], [6.137, 9.443, 5.847], [8.728, 4.548, 12.099], [1.512, 7.054, 9.789], [3.508, 1.099, 11.544], [0.126, 2.737, 11.906], [6.982, 7.687, 12.67], [5.452, 5.758, 6.97], [9.267, 3.379, 11.146], [3.242, 7.932, 6.179], [4.287, 6.706, 6.363], [6.395, 0.162, 9.906], [4.372, 2.923, 6.372], [5.309, 5.519, 8.577], [1.537, 3.247, 11.276], [7.92, 8.798, 14.871], [4.096, 9.834, 19.922], [2.389, 4.6, 15.743], [2.294, 3.103, 21.53], [4.044, 4.517, 22.015], [5.827, 3.497, 19.396], [9.059, 3.101, 19.371], [4.044, 9.765, 22.029], [5.798, 5.629, 21.735], [9.006, 5.718, 16.366], [9.293, 3.1, 21.534], [0.544, 4.515, 22.015], [2.607, 8.793, 19.049], [9.494, 4.23, 17.81], [2.294, 0.377, 21.733], [7.844, 7.696, 19.268], [4.043, 8.391, 23.501], [5.785, 4.544, 15.617], [7.54, 3.142, 23.488], [4.378, 6.13, 18.231], [6.676, 6.425, 15.599], [9.295, 1.849, 23.117], [2.293, 8.351, 21.545], [4.04, 3.145, 23.486], [0.545, 9.763, 22.029], [8.777, 2.516, 13.907], [2.432, 4.28, 17.876], [6.236, 6.738, 18.922], [0.693, 5.582, 18.461], [4.671, 6.998, 13.037], [7.546, 4.515, 22.019], [0.544, 5.949, 23.546], [9.506, 6.712, 18.503], [4.044, 0.706, 23.546], [5.791, 3.105, 21.531], [5.792, 8.353, 21.546], [2.292, 6.776, 18.93], [6.542, 4.096, 13.649], [0.545, 0.705, 23.547], [0.547, 3.144, 23.486], [-0.124, -0.149, 17.086], [2.294, 7.096, 23.125], [1.463, 1.553, 18.317], [7.55, 5.949, 23.549], [9.294, 0.372, 21.738], [5.796, 0.378, 21.735], [4.337, 2.002, 19.296], [7.585, 4.4, 19.946], [7.853, 4.181, 15.752], [4.064, 5.714, 16.317], [9.295, 5.627, 21.731], [9.292, 8.349, 21.544], [4.044, 5.95, 23.545], [5.812, 0.337, 19.328], [7.543, 9.763, 22.031], [5.794, 1.853, 23.116], [3.894, 8.152, 14.878], [2.546, 2.96, 19.36], [7.337, 9.6, 19.862], [9.589, 1.236, 19.208], [2.295, 1.854, 23.115], [4.188, 8.095, 17.863], [2.293, 5.63, 21.73], [0.578, 4.053, 19.863], [0.793, 9.746, 19.644], [1.449, 0.962, 16.03], [7.544, 0.704, 23.551], [9.296, 7.096, 23.125], [0.544, 8.391, 23.501], [5.796, 7.098, 23.126], [4.058, 4.578, 19.867], [7.539, 8.389, 23.502], [2.191, 6.088, 14.301], [1.421, 2.858, 15.654], [5.715, 10.081, 14.997], [9.965, 7.81, 15.725], [9.595, 7.79, 12.574], [7.069, 1.95, 19.165], [8.084, 0.441, 16.158], [8.236, 4.068, 13.873], [4.037, 9.493, 16.332], [4.534, 1.808, 14.296], [2.469, 7.14, 12.083], [4.025, 3.659, 14.818], [4.968, 1.322, 12.236], [5.68, 4.406, 17.668], [6.062, 7.974, 14.543], [5.984, 2.104, 15.625], [5.668, 0.1, 17.388], [6.399, 1.793, 10.865], [8.873, 9.164, 16.178], [9.467, 5.464, 14.438], [0.209, 6.927, 13.856], [2.35, 9.83, 17.364], [9.519, 0.905, 12.697]]}, "run_times": ["melt and quench of 2 cells with the learned potential PET-MAD, 64 runs (166 atoms): 2,687 to 6,491 s each on 4 vCPUs (AMD EPYC, Intel Xeon).", "r²SCAN relaxation, 128 runs (166 atoms): 112 to 1,077 s each on 16 vCPUs (AMD EPYC, Intel Xeon).", "HSE06 single point, 4 runs (166 atoms): 555 to 1,062 s each on 16 vCPUs (AMD EPYC, Intel Xeon)."]}